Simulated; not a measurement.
{"formula": "WMo2Te2Se4", "space_group": "P3m1", "property": "refractive index and optical absorption", "method": {"name": "r²SCAN+rVV10 by independent particles, moved to HSE06's gap, without excitons, local fields, phonons or spin–orbit coupling", "program": "dft", "known_error": "In our tests on 54 crystals with direct gaps over 1.2 eV, it missed the refractive index measured below the gap by 3% on average, while Abbe numbers were about a quarter too high, and absorption near the edge was often only half the measured."}, "notes": ["Local fields would lower the index and the absorption most for light polarised perpendicular to its layers. In our tests on four layered semiconductors, that index less the one within the layers was 0.2 to 0.6 too high, so a large birefringence may be half the real one, and a small one many times too small or of the wrong sign. If p, d or f levels of W and Te form a band edge, spin–orbit coupling mixes them, which can brighten a weak or forbidden transition, though not one that parity forbids, and can shrink the spread between polarisations.", "The remaining notes are on the crystal's structure and ground state.", "The ground state's two gaps alone don't show whether spin–orbit coupling has inverted the bands.", "Without spin–orbit coupling, a narrow gap in r²SCAN+rVV10 of a compound of Sb, Te, Hg or Tl can be too wide as well as too narrow.", "With spin–orbit coupling a gap in r²SCAN+rVV10 is usually too narrow, unless the bands are inverted, so it needn't be nearer the real one than the gap without."], "caution": "Some of these results are doubtful; see the notes after them.", "structure": {"cell": {"a": 3.379, "c": 20.844}, "sites": [["W", "1a", 0, 0, 0], ["Mo", "1a", 0, 0, 0.3601], ["Mo", "1b", "1/3", "2/3", 0.671], ["Te", "1b", "1/3", "2/3", 0.0894], ["Te", "1b", "1/3", "2/3", 0.9105], ["Se", "1a", 0, 0, 0.5926], ["Se", "1a", 0, 0, 0.7494], ["Se", "1b", "1/3", "2/3", 0.2818], ["Se", "1b", "1/3", "2/3", 0.4385]], "relaxed_in": "r²SCAN+rVV10", "starting_structure": "a calculated one from the Alexandria database"}, "values": {"refractive_index_at_long_wavelengths": 3.68, "electronic_permittivity": 13.5, "refractive_index_at_589_nm": 4.42, "refractive_index_at_589_nm_by_polarisation": {"across c": 4.81, "along c": 3.56}, "birefringence_at_long_wavelengths": 0.825, "birefringence_at_589_nm": 1.249, "abbe_number": null, "onset_of_direct_absorption_at_1_per_μm_eV": 1.43, "onset_above_band_gap_eV": 0.65, "onset_of_direct_absorption_at_10_per_μm_eV": 1.69, "direct_absorption_at_589_nm_per_μm": 17, "efficiency_of_an_ideal_solar_cell_0.5_μm_thick_by_direct_absorption_percent": 14.6}, "ground_state": {"method": "r²SCAN+rVV10", "program": "dft", "energy_above_hull_meV_per_atom": 65, "magnetic_order": "none"}, "notes_on_the_results": {"notes": ["Every transition is moved up by 0.26 eV, which makes the least direct gap 0.78 eV, as in HSE06. That is also its band gap.", "The transition across r²SCAN+rVV10's least direct gap, at H, is forbidden or nearly so: its Kane energy 2|p|²/m is under 0.01 eV. The first transition at that point whose mean Kane energy is 1 eV or more lies 0.81 eV higher.", "Direct absorption that is under 1 per μm, but can still matter in a thick piece, begins at the least direct gap of 0.78 eV.", "Some polarisation reaches 1 per μm at 1.43 eV, and at 1.59 eV all of them do, a spread of 0.17 eV. By axis, it is first reached at 1.43 eV across c and 1.59 eV along c.", "Up to 8 eV, the mean ε₂, smoothed by 0.1 eV, has peaks of 18 at 2.7 eV and 16 at 4.8 eV.", "Light of 589 nm lies above the direct gap, so the index there is the real part of a complex one, which we haven't tested and which can change fast with the wavelength. The mean index rises by 0.7238 from 656 to 486 nm, for an Abbe number of 4.7, which doesn't count, since the crystal absorbs at or near those wavelengths.", "Sunlight (AM1.5G) offers 55.6 mA/cm² above the band gap of 0.78 eV, of which a film 500 nm thick on a mirror, with no reflection at its front, absorbs 32.6. With only the radiative loss of a perfect absorber with that gap, a film's efficiency would be 14.6%.", "Spin–orbit coupling, which is left out, narrows the least direct gap by 0.31 eV, and may move the onsets by as much. A solar cell's efficiency could be far from this one.", "The onsets share the error of HSE06's gap. In our tests on 27 semiconductors to which it gave under 1 eV, HSE06 missed the measured gap by 0.2 eV on average.", "The remaining notes are on the crystal's structure and ground state.", "Another structure of this formula, one from the Materials Project in space group P3m1 too but with its atoms arranged differently, lies 9 meV per atom below the crystal."]}, "run_times": {"this_property": ["HSE06 single point with band energies (9 atoms, 144 k-points, bands at 7 k-points): 47 s on 16 vCPUs (AMD EPYC).", "HSE06 single point (9 atoms, 144 k-points): 33 s on 16 vCPUs (Intel Xeon).", "r²SCAN+rVV10 single point with independent-particle optics (9 atoms, 225 k-points, 123 bands, k·p interpolation between the k-points): 81 s on 4 vCPUs (Intel Xeon).", "r²SCAN+rVV10 single point with independent-particle optics (9 atoms, 225 k-points, 1 k-point for the optics, 29 empty bands): 76 s on 4 vCPUs (Intel Xeon).", "Together these used 32 vCPU-minutes."]}}